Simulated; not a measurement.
{"step": "PhEt* + O* → cyclo[C(CHCH3)CHCHCHCHCH]* + OH*", "abbreviations": {"PhEt": "ethylbenzene, C8H10"}, "face": "Ru(0001)", "about": "Part of a network of reactions for the thermal atomic layer deposition of Ru on itself. The slab was cut from the crystal at rev-vdW-DF2's lattice (a = 2.711, c = 4.276 Å), and is 6.4 Å thick, with its lowest 50% of atoms held. In rev-vdW-DF2's tests of this slab with Cl, CO and an adatom, a finer k-mesh than the energies' moved an energy of adsorption by up to 0.01 eV (0.5%), a wider cell (where the site was the same) by 0.01 eV (0.6%), and more held layers by 0.07 eV (3.3%), where the percentages are of those energies' mean size.", "method": "Plane-wave PAW DFT in our DFT code. rev-vdW-DF2 made the structures and vibrations, from starts that learned potentials proposed, and r²SCAN+rVV10, optB88-vdW and RPBE are single points on those structures. optB88-vdW is close kin to rev-vdW-DF2, so their agreement shows little, and RPBE has no dispersion, so it binds large fragments too weakly. A star marks what is adsorbed. Each fragment is alone in its cell on a clean face, where a film that grows is crowded and rough. Energies are electronic, with no zero-point energy unless they say so. The slab is Ru64, with its lowest 32 atoms held, in a cell of 1.02 nm² by 25 Å, with a dipole correction. Its k-mesh is 2×2 shifted for structures and 3×3 shifted for energies, which are extrapolated from a Gaussian smearing of 0.2 eV. Each energy had a search for lower electronic states. rev-vdW-DF2's also tested for a magnet, and the other methods have spin only where it found one. Wavenumbers are with the slab held still, so by the reduced mass the stretch of a bond to one of its atoms is too low, by up to about half where that atom is much the lighter. Reactants and products are each at their lowest found, and apart, from runs that aren't among those timed here. Atoms count as bonded within 1.22 times the sum of their covalent radii plus 0.1 Å, and hollows of different stacking aren't told apart.", "search": "The learned potential PET-MAD began 18 scans and 40 guesses with the bonds half made, and refined the lowest, which it also tried at 24 other places. Another learned potential climbed from 32 copies of the lowest tops. DFT tried 3 of the lowest paths, and a lower one may exist. Moves between sites and conformers are taken to be faster than the step. One calculator jumped between all these structures, which is the likely cause of any warning on its trajectory's energy.", "known_errors": ["Against 15 barriers of small molecules on Ru, Rh, Ir and NiAl, derived from measurements (three are those of functionals that match molecular beams, one of them RPBE), the mean absolute error was 0.41 eV (46% of the mean size) in rev-vdW-DF2, 0.50 (55%) in r²SCAN+rVV10, 0.35 (39%) in optB88-vdW and 0.16 (18%) in RPBE. On average rev-vdW-DF2 put the 7 from the gas 0.56 eV (77%) too low, the 5 splittings on the surface 0.29 eV (31%) too low and the 3 recombinations 0.28 eV (22%) too high. In rev-vdW-DF2, 29 differences between them of over 0.2 eV (0.87 on average) were 58% off, and 86% had the right sign. So rev-vdW-DF2 missed our pass mark (0.2 eV and 25%, with differences under 50% off and 85% right in sign). RPBE met it. Trends between faces are barely tested. No measured case had a halogen, a precursor or a large ligand, or was on Mo or a silicide.", "A random 162 steps were searched again on PET-MAD alone, about three times as hard and from another seed. In rev-vdW-DF2 its top was over 0.1 eV lower (about 14% of a typical barrier) in 24, and that much higher in 11. Only 10 of the lower ones were converged saddles that lead to the products, and those were at most 0.5 eV lower.", "As a test of the program alone, VASP made r²SCAN+rVV10 single points on the same structures for 1099 steps of smaller fragments without spin. Its barriers differed from our DFT code's by a mean 0.004 eV (0.6% of their mean size), and by at most 0.03."], "outcome": "The top is a saddle that was converged on DFT's forces, with a negative curvature along its mode. DFT relaxations from its two sides gave the structures before and after it. Those could stop at 0.05 eV/Å, so either may be a shelf and no true minimum.", "reaction_energy_eV": {"rev-vdW-DF2": 0.12, "r²SCAN+rVV10": 0.09, "optB88-vdW": 0.15, "RPBE": 0.37, "range": "0.28 eV, 153% of their mean size (0.06 eV without RPBE)", "signs": "agree"}, "in_rev-vdW-DF2": {"apart": {"PhEt*": "C to 1 Ru (×5)", "O*": "O to 3 Ru", "cyclo[C(CHCH3)CHCHCHCHCH]*": "C to 1 Ru (×6)", "OH*": "O to 3 Ru"}, "along_the_path": {"before": {"eV_against_the_top_on_the_structures_mesh": -1.21, "parting_C5–H6_Å": 1.1, "forming_H6–O19_Å": 2.36, "bonded": "C to 1 Ru (×6); O to 3 Ru"}, "top": {"eV_against_the_top_on_the_structures_mesh": 0.0, "parting_C5–H6_Å": 1.48, "forming_H6–O19_Å": 1.15, "bonded": "C to 1 Ru (×5); O to 3 Ru"}, "after": {"eV_against_the_top_on_the_structures_mesh": -0.14, "parting_C5–H6_Å": 2.37, "forming_H6–O19_Å": 0.98, "bonded": "C to 1 Ru (×5); O to 3 Ru"}}, "at_the_top": {"bonds_to_the_slab_Å": {"C9–Ru(s)": [2.23], "C11–Ru(s)": [2.38], "C13–Ru(s)": [2.15], "C15–Ru(s)": [2.45], "C17–Ru(s)": [2.21], "O19–Ru(s)": [2.12, 2.12, 2.12]}, "own_bonds_Å": {"C1–C5": 1.51, "C5–C8": 1.41, "C8–C9": 1.46, "C11–C13": 1.45, "C8–C17": 1.46, "C15–C17": 1.45, "H6–O19": 1.15}, "bader_charge_e": -1.0, "bader_charges_e": {"C1": 0.03, "C5": -0.14, "C8": -0.01, "C9": -0.11, "C11": -0.12, "C13": -0.11, "C15": -0.12, "C17": -0.12, "O19": -1.0}, "work_function_eV": {"clean": 5.3, "with_it": 4.19}, "d_band_centre_of_the_bonded_atoms_when_clean_eV": -1.46, "largest_move_of_a_slab_atom_Å": 0.09}}, "run_times": ["a search for a fragment's poses with the learned potential PET-MAD (82 atoms): 352 s on 16 vCPUs (AMD EPYC).", "a search for a step's saddles with the learned potential PET-MAD (83 atoms): 1,571 s on 16 vCPUs (AMD EPYC).", "rev-vdW-DF2 search for a saddle and its ends in our DFT code, with the learned potential PET-MAD choosing the steps, 2 runs (83 atoms): 622 to 1,425 s each on 16 vCPUs (AMD EPYC).", "rev-vdW-DF2 relaxation of a slab in our DFT code (64 atoms): 29 s on 16 vCPUs (AMD EPYC).", "rev-vdW-DF2 single point on a slab in our DFT code, with a search for lower electronic states, 3 runs (64 to 83 atoms): 18 to 319 s each on 16 vCPUs (AMD EPYC).", "r²SCAN+rVV10 single point on a slab in our DFT code, with a search for lower electronic states, 2 runs (64 to 83 atoms): 115 to 206 s each on 16 vCPUs (AMD EPYC).", "optB88-vdW single point on a slab in our DFT code, with a search for lower electronic states, 2 runs (64 to 83 atoms): 35 to 53 s each on 16 vCPUs (AMD EPYC).", "RPBE single point on a slab in our DFT code, with a search for lower electronic states, 2 runs (64 to 83 atoms): 31 to 39 s each on 16 vCPUs (AMD EPYC).", "searches for saddles and their ends with a learned potential, and not DFT (83 atoms): 14 s on one shared H100.", "rev-vdW-DF2 force constants of an adsorbate by finite differences in our DFT code, 4 runs (83 atoms): 343 to 460 s each on 16 vCPUs (AMD EPYC)."]}